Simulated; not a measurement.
{"formula": "Y4O4S3", "space_group": "Amm2", "property": "effective masses", "method": {"name": "r²SCAN without spin–orbit coupling or phonons, as the bare bands' conductivity masses, averaged over each edge's carriers at 300 K", "program": "The DFT code and BoltzTraP2 26.3.1", "known_error": "In our tests against HSE06 with spin–orbit coupling, r²SCAN's mean masses were 8% off for the electrons of 12 semiconductors and 13% off for the holes of nine, which were mostly too light."}, "notes": ["A carrier's mass is the harmonic mean over directions.", "The distance to the next band is the least at one k-point, among the states within 0.1 eV of the edge.", "Coordinates of k are in the reciprocal axes of the conventional cell.", "The remaining notes are on the crystal's structure and ground state.", "The gap in r²SCAN is typically 20 to 30% too narrow, by our tests."], "values": {"electron_mass_mₑ": 0.41, "electron_masses_by_direction_mₑ": {"along a": 0.15, "along b": 1.8, "along c": 5.2}, "electron_density_of_states_mass_mₑ": 0.97, "effective_density_of_conduction_states_at_300_K_per_cm3": 2.4e+19, "conduction_bottom_at": "zone-boundary point k = (0.5, 0, 0)", "distance_to_the_next_conduction_band_eV": 0.92, "hole_mass_mₑ": 0.94, "hole_masses_by_direction_mₑ": {"along b": 0.45, "along a": 1.6, "along c": 3.4}, "hole_density_of_states_mass_mₑ": 1.3, "effective_density_of_valence_states_at_300_K_per_cm3": 3.6e+19, "valence_top_at": "zone-boundary point k = (0.5, 0, 0)", "distance_to_the_next_valence_band_eV": 0.5}, "structure": {"cell": {"a": 8.155, "b": 3.775, "c": 12.082}, "sites": [["Y", "2a", 0, 0, 0], ["Y", "2b", 0.5, 0, 0.0175], ["Y", "4c", 0.2358, 0, 0.6865], ["O", "2a", 0, 0, 0.5925], ["O", "2b", 0.5, 0, 0.6198], ["O", "4c", 0.2449, 0, 0.0854], ["S", "2a", 0, 0, 0.3172], ["S", "4c", 0.3683, 0, 0.3521]], "relaxed_in": "r²SCAN", "starting_structure": "a calculated one, made by putting other elements into a structure from the Materials Project or the Crystallography Open Database and relaxing it with the learned potential PET-OMat"}, "ground_state": {"method": "r²SCAN", "program": "dft", "energy_above_hull_meV_per_atom": 27, "magnetic_order": "none"}, "run_times": {"this_property": ["r²SCAN single point with band energies (11 atoms, 48 k-points, bands at 66 k-points): 23 s on 4 vCPUs (AMD EPYC).", "r²SCAN single point with band energies, 5 runs (11 atoms, 48 k-points): from 12 s (bands at 257 k-points) to 17 s (bands at 217 k-points) on 16 vCPUs (AMD EPYC), summing to 72 s.", "BoltzTraP2, band interpolation and Boltzmann transport (11 atoms, 2 bands, 766 irreducible k-points): 29 s on 4 vCPUs (Intel Xeon).", "Together these used 23 vCPU-minutes."]}}